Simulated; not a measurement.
{"formula": "Co2SbTe3", "space_group": "Pm", "property": "electron–phonon coupling and superconductivity", "method": {"name": "An attempt at harmonic phonons and their coupling to the electrons by linear response in r²SCAN, without spin–orbit coupling, and then at the isotropic Eliashberg equations, with an assumed μ* of 0.13, the conventional value (arXiv:cond-mat/9604124), which we take at the phonons' root mean square energy", "program": "dft", "known_error": "In our tests on 39 superconductors it gave 0.3 to 5.5 times the measured transition temperature, and typically 1.3 times, on 20 its λ was typically 1.5 times the value inferred from experiment, and a few metals that hardly superconduct, or don't, got transitions of up to 12 K."}, "notes": ["The remaining notes are on the crystal's structure and ground state.", "r²SCAN can give a metal moments that are too large, or that the real one lacks, and can choose the wrong order."], "caution": "Some of these results are doubtful; see the notes after them.", "values": {"electron_phonon_coupling_lambda": null, "superconducting_temperature_K": null}, "structure": {"cell": {"a": 5.285, "b": 3.911, "c": 6.265, "beta": 90.42}, "sites": [["Co", "1a", 0, 0, 0], ["Co", "1b", 0.499, 0.5, 0.5009], ["Sb", "1a", 0.7722, 0, 0.3634], ["Te", "1a", 0.2174, 0, 0.632], ["Te", "1b", 0.2775, 0.5, 0.1408], ["Te", "1b", 0.7214, 0.5, 0.8605]], "relaxed_in": "r²SCAN", "starting_structure": "a calculated one from the Open Quantum Materials Database"}, "ground_state": {"method": "r²SCAN", "program": "dft", "energy_above_hull_meV_per_atom": 8, "magnetic_order": "ferromagnetic"}, "notes_on_the_results": {"notes": ["No value is given. The ground state has moments, which a run in PBEsol didn't keep, and this calculation is of the crystal without them.", "The run's numbers follow all the same. They may be far off.", "The DFT code relaxed the crystal again in r²SCAN, where its volume is 1.1% smaller. Linear response gave its harmonic phonons and their coupling to the electrons, on a mesh that stands for a supercell 12 Å wide. The electrons' smearing of 0.4 eV, with which the phonons were calculated, can hide a weak charge-density wave. For the sums over the Fermi surface, the phonons and their coupling were interpolated onto a much denser mesh.", "Coupling: λ = 0.19, with 0.63 states per eV per atom at r²SCAN's Fermi level. The phonons that couple have a logarithmic mean of 16.8 meV and a root mean square of 19.9 meV, so λ⟨ω²⟩ = 73 meV². That product goes inversely as the mass of the atoms that move, so it weighs light atoms most, and compares the strength of scattering only between crystals of like masses. The highest phonon is 29.8 meV.", "Phonons under 17.3 meV give half of λ. By wavevector, the 45% of the zone that couples most strongly gives half. The three lowest of the 18 branches give 24%. By the atoms that move, Co gives 0.07, Sb gives 0.03 and Te gives 0.09.", "Transition: the isotropic Eliashberg equations give none down to 0.1 K with an assumed repulsion of μ* = 0.13, or even 0.10.", "The coupling makes the electrons 1 + λ = 1.19 times as heavy, and with that their heat capacity over the temperature is γ = 10.50 mJ/(mol K²) per formula unit. The bands alone give a plasma energy of E = 2.8 eV and a Fermi speed of v = 0.32 × 10⁶ m/s, in the mean over directions. With no isotropic transition, no gap, penetration depth or coherence length is given.", "With an eighth of the points on the mesh for the Fermi surface, λ comes out within 1%. The full mesh's density of states is within 3% of the converged one. The phonons' own mesh wasn't refined. At q = (0, 0, 0.5), q = (0, 0.5, 0), q = (0, 0.5, 0.5), q = (0.5, 0, −0.5), q = (0.5, 0.5, 0) and q = (0.5, 0.5, −0.5) in the reciprocal axes of the cell that is given, where a distortion would double the primitive cell, the phonons are merely interpolated, so an instability there could be missed."]}, "run_times": {"this_property": ["r²SCAN single point, 2 runs (6 atoms): 10 s (72 k-points) and 44 s (672 k-points) on 4 vCPUs (Intel Xeon).", "r²SCAN relaxation (6 atoms, 280 k-points, 6 steps): 9 s on 16 vCPUs (AMD EPYC).", "r²SCAN DFPT electron–phonon coupling with its ground state, Boltzmann resistivity and Eliashberg equations (6 atoms, 324 k-points, 12-point q-mesh, 6,144-point fine k- and q-mesh): 16 min on 60 vCPUs (Intel Xeon).", "Together these used 16 vCPU-hours."]}}